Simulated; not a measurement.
{"formula": "LaRuAl4Ge2", "space_group": "P4/mmm", "property": "Bader charges", "method": {"name": "r²SCAN, with Bader's analysis of the density", "program": "our DFT code", "known_error": "In our tests on over 100 crystals, our DFT code's and VASP's mean charges of an element differed by 0.01 e in the median, and by about 0.3 e at most, in perchlorates, where our DFT code's match a calculation with all the electrons."}, "notes": ["A Bader charge is not an oxidation state: in a salt it's usually smaller, and in an alloy it also counts how the atoms share the space.", "Our own script averages the atoms' charges, and gives any maximum of the density on a bond between two like atoms of a non-metal or metalloid to those atoms.", "Electrons between the atoms, as in an electride, count as an atom's unless the density has a maximum there."], "values": {"mean_charges_e": {"La": 1.46, "Ru": -4.56, "Al": 1.67, "Ge": -1.8}, "mean_basin_volumes_Å3": {"La": 22.5, "Ru": 38.2, "Al": 8.6, "Ge": 27.7}}, "structure": {"cell": {"a": 4.232, "c": 8.409}, "sites": [["La", "1a", 0, 0, 0], ["Ru", "1b", 0, 0, 0.5], ["Al", "4i", 0, 0.5, 0.3409], ["Ge", "2h", 0.5, 0.5, 0.1467]], "relaxed_in": "r²SCAN", "starting_structure": "a calculated one, made by putting other elements into a structure from the Materials Project or the Crystallography Open Database and relaxing it with the learned potential PET-OMat"}, "ground_state": {"method": "r²SCAN", "program": "our DFT code", "energy_above_hull_meV_per_atom": 32, "magnetic_order": "none"}, "run_times": {"this_property": ["Our DFT code, r²SCAN single point with Bader charges (8 atoms, 576 k-points): 23 s on 4 vCPUs (AMD EPYC)."]}}